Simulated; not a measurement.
{"formula": "Zr2CoSi2", "space_group": "C2/m", "property": "altermagnetism and spin splitting", "method": {"name": "r²SCAN", "program": "dft", "known_error": "Its classing of a given order agreed with a second analysis for all 137 antiferromagnets in our tests, so it is as sure as the calculated order and structure."}, "notes": ["The remaining notes are on the crystal's structure and ground state.", "r²SCAN can give a metal moments that are too large, or that the real one lacks, and can choose the wrong order."], "structure": {"cell": {"a": 9.845, "b": 3.911, "c": 9.452, "beta": 118.49}, "sites": [["Zr", "4i", 0.001, 0, 0.1744], ["Zr", "4i", 0.1869, 0, 0.6007], ["Co", "4i", 0.2754, 0, 0.1269], ["Si", "4i", 0.3549, 0, 0.9303], ["Si", "4i", 0.4876, 0, 0.6232]], "relaxed_in": "r²SCAN", "starting_structure": "a calculated one from the Materials Project"}, "values": {"is_altermagnet": false, "largest_spin_moment_within_a_sphere_μB": 0.92}, "ground_state": {"method": "r²SCAN", "program": "dft", "energy_above_hull_meV_per_atom": 0, "magnetic_order": "antiferromagnetic"}, "notes_on_the_results": {"notes": ["In the calculated order, spins are parallel out to 3.91 Å, and opposed in all of the Co–Co pairs at 4.77 Å and in all at 5.30 Å. The real crystal's pattern can be another.", "It isn't an altermagnet, since a translation takes one spin's atoms to the other's, which makes the two spins' bands the same at every k-point. None of the orders that were searched is one."]}}